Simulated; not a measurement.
{"formula": "MgCdSe2", "space_group": "P3m1", "property": "point defect", "of": {"defect": "interstitial Cd"}, "method": {"name": "HSE06 supercell at one k-point, with the atoms held where r²SCAN+rVV10 left them after a search in PBEsol, and corrected for its size", "program": "VASP 6.6.1, with our DFT code for the band gap and the permittivities, and pydefect 0.10.1 for the correction"}, "notes": ["Charges from +2 to 0 were calculated, in a supercell of 48 atoms whose images lie 11.0 Å apart. There, at one mean-value k-point, away from Γ, VASP relaxed seven defect structures with PBEsol, and then, with r²SCAN+rVV10, the best at each charge that the defect held. A relaxation stops, often at its first step in the second functional, once it is predicted to gain under 4 meV more in the first or 8 meV in the second, and that gain is counted. One that runs out of steps may have up to 50 meV left. The size correction (after Kumagai and Oba) uses a static permittivity of 7.8 to 8.2 by axis.", "Each charge's spin was chosen at a k-point that splits degenerate levels, and in PBEsol unless another came close there, so a higher one may be the true one. Only its likeliest places were calculated, so a lower one may have been missed. Only the nearest neighbours are listed, so longer bonds may be left out.", "The remaining notes are on the crystal's structure and ground state.", "The gap in r²SCAN+rVV10 is typically 20 to 30% too narrow, by our tests."], "caution": "Some of these results are doubtful; see the notes after them.", "structure": {"cell": {"a": 4.262, "c": 6.922}, "sites": [["Mg", "1a", 0, 0, 0], ["Cd", "1b", "1/3", "2/3", 0.4932], ["Se", "1a", 0, 0, 0.6285], ["Se", "1b", "1/3", "2/3", 0.1111]], "relaxed_in": "r²SCAN+rVV10", "starting_structure": "a calculated one from the Open Quantum Materials Database"}, "values": {"host_band_gap_eV": 2.36, "stable_charges": [2, 1, 0], "further_charges_may_be_stable": true, "transition_levels": [{"charges": "+2/+1", "above_valence_band_eV": 1.73, "below_conduction_band_eV": 0.63}, {"charges": "+1/0", "above_valence_band_eV": 1.96, "below_conduction_band_eV": 0.4}]}, "ground_state": {"method": "r²SCAN+rVV10", "program": "our DFT code", "energy_above_hull_meV_per_atom": 13, "magnetic_order": "none"}, "notes_on_the_results": {"notes": ["VASP then ran HSE06 on three of the defect's structures and on the perfect cell, with the atoms held. Those are the states that were stable in r²SCAN or might become so, and the hybrid hasn't tested any other charge. The valence-band top is the perfect cell's highest level, moved by r²SCAN's step from its k-point to the true top, and the gap of 2.4 eV is HSE06's by our DFT code.", "As the Fermi level rises through the gap, the defect's charge goes from +2 to +1, then 0. (+2/+1) lies 1.73 eV above the valence-band top and 0.63 eV below the conduction-band bottom. (+1/0) lies 1.96 eV above the valence-band top and 0.40 eV below the conduction-band bottom. No negative state was found to be stable in the gap.", "Counting from the valence-band top, the study from r²SCAN+rVV10's energies, in the same gap, has (+2/+1) at 1.64 eV; (+1/0) at 1.86 eV.", "At a charge of +2, it has 6 Se at 2.74 to 3.02 Å and 3 Mg at 3.02 Å. At a charge of +1, with one unpaired electron and 43% of the atoms' spin on one Cd, it has 6 Se at 2.81 to 3.21 Å, 3 Mg at 2.95 Å and 3 Cd at 3.37 Å. At a charge of 0, it has 3 Mg at 2.84 Å, 6 Se at 2.89 to 3.42 Å and 3 Cd at 3.23 Å.", "No run was made at a negative charge, since the search stops where PBEsol shows no level of the defect's own for more electrons, so such a state isn't ruled out.", "The charge +1 is stable by only 0.11 eV, which is within this method's error, so it may not be stable at all."], "on_the_method": {"known_error": "This sort of defect wasn't checked systematically, but donors' levels deeper than 0.1 eV were 0.3 eV from measured ones on average, and anion vacancies' 0.5 eV."}}, "run_times": {"this_property": ["Our DFT code, r²SCAN single point, 2 runs (4 atoms): 7 s (108 k-points) and 9 s (450 k-points) on 4 vCPUs (AMD EPYC).", "Our DFT code, r²SCAN single point with band energies, 2 runs (4 atoms, 108 k-points): 6 s (bands at 3 k-points) and 8 s (bands at 69 k-points) on 4 vCPUs (AMD EPYC).", "Our DFT code, HSE06 single point (4 atoms, 108 k-points): 12 s on 16 vCPUs (Intel Xeon).", "Our DFT code, r²SCAN single point with band energies (4 atoms, 240 k-points, bands at 4 k-points): 10 s on 4 vCPUs (Intel Xeon).", "Our DFT code, r²SCAN DFPT Γ-point phonons, permittivity and Born charges with their ground state (4 atoms, 196 k-points, further k-points of its own for the field's response): 58 s on 4 vCPUs (Intel Xeon).", "pydefect, finite-size charge corrections, 9 runs: 2 to 3 s each on 4 vCPUs (AMD EPYC), summing to 19 s.", "Its runs, timed or not, include those on the perfect crystal, and the semilocal search for the defect's structures."]}}